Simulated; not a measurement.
{"subject": "A step of wet etching: the Ge–Si bond of GeH₂(SiH₃)–SiH₃, attacked in water by HF, with 4 further water molecules", "context": "The cluster is a free molecule that stands for one site of SiGe, with no lattice to hold it. The etchant is met in dilute HF. Clusters and etchants are crossed systematically, so this needn't be a workable etch, and one step's rate isn't a film's etch rate.", "cluster_smiles": "[SiH3][GeH2:1][SiH3:2]", "etchant_smiles": "[FH:3]", "numbered_atoms": "1 is the centre, 2 leaves it, and 3 or an atom like it attacks. Protons on N, O, S and halogens are free to move, so the names are of the starting forms.", "total_charge": 0, "method": {"search": "A learned potential (OrbMol-v2), with a correction for the solvent that we fitted to DFT, searched at random for the complexes, intermediates and saddles, with protons passing directly or by way of the other molecules. It kept only paths on which the named etchant breaks the named bond, though a water may bind the centre too, and which leave the cluster's other bonds whole. So an attack by another of the molecules, on another bond or on a capping group may be faster. Most of that search ran on a quicker network that we taught to copy the potential, which then refined the lowest. All structures are closed shells, so no path by way of radicals, or of the solid's own electrons and holes, was searched.", "structures_and_vibrations": "B3LYP-D4 in PySCF, in a C-PCM continuum of water with SMD's radii (but at least 2 Å for metals), then converged the lowest candidates, followed each saddle downhill to both its ends by relaxations in short steps, and gave the vibrations, by differences of its forces. Its basis is def2-SVP on H to F, and def2-TZVP on heavier atoms without the main groups' f functions, with diffuse functions on N, chalcogens and halogens. Every structure, vibration and energy here is from DFT or beyond. ", "energies": "Final energies are single points by PySCF, in the def2-TZVPD basis with density fitting, in SMD's continuum of water at 25 °C, with SMD18's radii for Br and I and at least 2 Å for each metal. Elements past Kr have def2's scalar-relativistic core potentials, and there is no other relativity, no spin–orbit coupling and no counterpoise correction. The second continuum is C-PCM, with 1.2 times the van der Waals radii (1.32 Å for H, and at least 2.4 Å for metals) and no surface tensions. The values in a vacuum are on the same structures. There most ions with two or more negative charges don't bind their last electrons, which only the basis holds in. CCSD(T) is a composite estimate of its basis limit in a vacuum, with ωB97M-V's solvation energy added: Hartree–Fock in quadruple zeta, MP2's correlation extrapolated from triple and quadruple zeta (both by PySCF), and Psi4's DLPNO-CCSD(T) less its local MP2 in triple zeta, with its normal cut-offs, but for a tight one on pairs and looser ones on triples. The bases are jun-cc-pV(n+d)Z for H, B to F and Al to Cl, cc-pwCVnZ for the d block, and aug-cc-pwCVnZ less its highest diffuse shell for the heavier p block, with core potentials from Cu on. The d block's outer cores and the heavier p block's d shells are correlated, and other cores are frozen. On 14 small reactions of ours, the local approximation was 0.014 eV (0.6% of their mean size) from canonical CCSD(T) on average, and at most 0.04 eV (3%), and bound every complex a little too weakly.", "charges_and_bond_orders": "Charges, Wiberg's bond orders (both in intrinsic atomic orbitals) and frontier levels are ωB97M-V's in SMD. Atoms are numbered by their lines in that point's own structure, and angles are in degrees.", "free_energies": "A free energy adds to each method's energy the zero-point and thermal terms of a rigid rotor and harmonic oscillator, with Grimme's free-rotor entropy for soft modes, at 1 mol/L. Each state is the lowest arrangement that was found for it, with no symmetry number or entropy of conformers, so values are for one bond. Changes of conformer and of hydrogen bonds, the moves of protons away from an intermediate's centre or within the reactants' and products' complexes, and a metal's uptake of water are all taken to be fast.", "barriers_and_rates": "The barrier is the largest rise in free energy along the path, from the separate reactants, their complex, or any intermediate that is reached before that rise's top. B3LYP-D4, with estimated thermal terms, judges which minima off the path are so reached. But where such a minimum seemed deep enough to raise the barrier, and its way in lay within about 30 kJ/mol of that top, ωB97M-V at 25 °C settles it for all methods. Every method's barrier is along the path that is lowest by ωB97M-V, which needn't be its own lowest. Rates are Eyring's, with no tunnelling or recrossing. The continuum is that of pure water at 25 °C at every temperature, which is a rough stand-in for a hot or concentrated bath, and its own entropy is counted in the energy. Bringing molecules together costs a gas's entropy here, so a barrier from the separate reactants probably grows too fast with temperature, by roughly 15 kJ/mol in 100 K, and these rates give no reliable activation energy."}, "known_errors": "These calculations missed their check against measurements, in every method. On 31 measured rates of molecules in water, ωB97M-V's barriers are 13 kJ/mol (17%) off on average, which is over a hundredfold in rate. It orders 49 of 53 clearly different pairs of molecules' rates rightly, but its differences are about as far off as the measured ones are large. Against 19 etch rates of Si, Ge and their compounds, each taken as one site's barrier, it's 27 kJ/mol (30%) off, and orders only 16 of 21 clear pairs rightly, so it doesn't predict selectivities. Its 22 activation energies are 30 kJ/mol (51%) too low on average. No molecule tested an oxidation, fluoride's attack on Si, or any bond of Si or Ge but Si–O, and nothing tested HfO₂, ZrO₂, a low-k film or any III–V compound but AlN. For bonds of Ge, ωB97M-V rightly makes SiGe slower than Si in TMAH, but with a barrier 40 kJ/mol (46%) too high. That of Ge in H₂O₂ is 57 (83%) too high, which wrongly makes it slower than Si there, though it really etches far faster. In our own tests, three new searches in place of the one, with an earlier and less thorough way of following them up, moved 102 barriers by 4 kJ/mol (6%) on average, 13 of them by over 10, and by at most 26. Converging and vibrating the structures again in a triple-zeta basis on every atom moved 21 smaller cases' barriers by 1.2 kJ/mol (1.4%) on average, and by at most 4. The forces leave out the grid's response. Adding it, on a finer grid, moved 34 structures' free energies by 0.3 kJ/mol on average (0.4% of a typical barrier), and by at most 3.", "separate_reactants": {"about": "The zero of every level is the cluster alone at 1 mol/L, and the etchant together with its waters at 1 mol/L, each in the continuum.", "cluster": {"centre": "Ge2", "centre's_charge": 0.05, "centre's_neighbours": [{"atoms": "Ge2–Si3", "group": "SiH₃, which leaves", "length_ang": 2.391, "bond_order": 1.0, "charge": 0.44}, {"atoms": "Ge2–Si1", "group": "SiH₃", "length_ang": 2.391, "bond_order": 1.0, "charge": 0.44, "angle_from_the_leaving_atom": 111}, {"atoms": "Ge2–H7", "group": "H", "length_ang": 1.545, "bond_order": 0.97, "charge": -0.07, "angle_from_the_leaving_atom": 109}, {"atoms": "Ge2–H8", "group": "H", "length_ang": 1.545, "bond_order": 0.97, "charge": -0.07, "angle_from_the_leaving_atom": 109}], "highest_filled_eV": -9.633, "lowest_empty_eV": 1.108}, "etchant_with_its_waters": {"molecules": "HF + 4 H₂O", "highest_filled_eV": -11.544, "imaginary_modes_counted_as_real_per_cm": ["13i"]}}, "mechanism": "direct: no adduct of the new group was found to lie on the path", "lowest_path_found": [{"point": "the reactants' complex", "molecules": "GeSi₂H₈ + HF + 4 H₂O", "free_energy_at_25_C_kJ_per_mol": {"ωB97M-V": 29.5, "PBE0-D3(BJ)": 29.6, "r²SCAN-D4": 29.2, "LC-ωPBE-D3(BJ)": 28.6, "ωB97M-V in C-PCM": 35.7}, "energy_without_thermal_terms_by_ωB97M-V_kJ_per_mol": -21.7, "centre": "Ge2", "centre's_charge": 0.05, "centre's_neighbours": [{"atoms": "Ge2–Si3", "group": "SiH₃, which leaves", "length_ang": 2.391, "bond_order": 1.0, "charge": 0.43}, {"atoms": "Ge2–Si1", "group": "SiH₃", "length_ang": 2.391, "bond_order": 1.0, "charge": 0.43, "angle_from_the_leaving_atom": 111}, {"atoms": "Ge2–H12", "group": "H", "length_ang": 1.539, "bond_order": 0.97, "charge": -0.07, "angle_from_the_leaving_atom": 110}, {"atoms": "Ge2–H13", "group": "H", "length_ang": 1.546, "bond_order": 0.97, "charge": -0.07, "angle_from_the_leaving_atom": 109}]}, {"point": "saddle 1", "what": "Between the two ends of its descents, Ge2–F4 forms, Ge2–Si3 breaks, H20 moves from F4 to O8, H21 moves from O6 to Si3, H22 moves from O7 to O6 and H24 moves from O8 to O7.", "unstable_mode_per_cm": "971i", "that_mode_mostly_changes": ["O6–H21", "Si3–H21"], "free_energy_at_25_C_kJ_per_mol": {"ωB97M-V": 172.1, "PBE0-D3(BJ)": 173.2, "r²SCAN-D4": 164.9, "LC-ωPBE-D3(BJ)": 180.2, "ωB97M-V in C-PCM": 182.5}, "energy_without_thermal_terms_by_ωB97M-V_kJ_per_mol": 130.8, "centre": "Ge2", "centre's_charge": 0.61, "centre's_neighbours": [{"atoms": "Ge2–Si3", "group": "SiH₃, which leaves", "length_ang": 3.2, "bond_order": 0.18, "charge": -0.02}, {"atoms": "Ge2–Si1", "group": "SiH₃", "length_ang": 2.392, "bond_order": 0.97, "charge": 0.43, "angle_from_the_leaving_atom": 84}, {"atoms": "Ge2–F4", "group": "F", "length_ang": 1.88, "bond_order": 0.49, "charge": -0.61, "hydrogen_bonds_accepted": 1, "angle_from_the_leaving_atom": 170}, {"atoms": "Ge2–H12", "group": "H", "length_ang": 1.537, "bond_order": 0.93, "charge": -0.07, "angle_from_the_leaving_atom": 71}, {"atoms": "Ge2–H13", "group": "H", "length_ang": 1.53, "bond_order": 0.94, "charge": -0.08, "angle_from_the_leaving_atom": 88}], "other_changing_bonds": [{"atoms": "Si3–H21", "length_ang": 1.936, "bond_order": 0.43}, {"atoms": "O6–H21", "length_ang": 1.18, "bond_order": 0.45}]}, {"point": "the products' complex", "molecules": "GeSiH₇OF + SiH₄ + 3 H₂O", "free_energy_at_25_C_kJ_per_mol": {"ωB97M-V": 17.2, "PBE0-D3(BJ)": 46.0, "r²SCAN-D4": 31.9, "LC-ωPBE-D3(BJ)": 31.1, "ωB97M-V in C-PCM": 21.4}, "energy_without_thermal_terms_by_ωB97M-V_kJ_per_mol": -29.3, "centre": "Ge2", "centre's_charge": 0.66, "centre's_neighbours": [{"atoms": "Ge2–Si3", "group": "SiH₄, which leaves", "length_ang": 4.201, "bond_order": 0, "charge": 0.58}, {"atoms": "Ge2–Si1", "group": "SiH₃", "length_ang": 2.389, "bond_order": 0.98, "charge": 0.42}, {"atoms": "Ge2–F4", "group": "F", "length_ang": 1.896, "bond_order": 0.46, "charge": -0.61, "hydrogen_bonds_accepted": 1}, {"atoms": "Ge2–O6", "group": "OH₂", "length_ang": 2.454, "bond_order": 0.19, "charge": -0.76, "hydrogen_bonds_accepted": 0}, {"atoms": "Ge2–H12", "group": "H", "length_ang": 1.533, "bond_order": 0.95, "charge": -0.08}, {"atoms": "Ge2–H13", "group": "H", "length_ang": 1.531, "bond_order": 0.94, "charge": -0.09}]}], "barrier": {"at_25_C_kJ_per_mol": {"ωB97M-V": 172.1, "PBE0-D3(BJ)": 173.2, "r²SCAN-D4": 164.9, "LC-ωPBE-D3(BJ)": 180.2, "ωB97M-V in C-PCM": 182.5}, "range_over_the_methods_kJ_per_mol": 17.6, "that_range_as_percent_of_ωB97M-V's_barrier": 10, "by_ωB97M-V_it_runs": "from the separate reactants to saddle 1", "its_parts_by_ωB97M-V_kJ_per_mol": {"energy_in_a_vacuum": 155.0, "the_continuum": -24.3, "zero_point_energy": -6.4, "thermal_enthalpy": 3.8, "minus_T_times_entropy": 44.0}, "the_same_rise_by_the_structures'_B3LYP-D4_kJ_per_mol": 180.1}, "rates": [{"celsius": 25, "barrier_by_ωB97M-V_kJ_per_mol": 172.1, "log10_of_the_rate_per_second_with_1_mol_per_L_of_etchant": {"ωB97M-V": -17.4, "PBE0-D3(BJ)": -17.5, "r²SCAN-D4": -16.1, "LC-ωPBE-D3(BJ)": -18.8, "ωB97M-V in C-PCM": -19.2}, "log10_of_the_dilute_rate_constant_from_the_separate_reactants_by_ωB97M-V_L_per_mol_s": -17.4}, {"celsius": 80, "barrier_by_ωB97M-V_kJ_per_mol": 180.8, "log10_of_the_rate_per_second_with_1_mol_per_L_of_etchant": {"ωB97M-V": -13.9, "PBE0-D3(BJ)": -14.0, "r²SCAN-D4": -12.8, "LC-ωPBE-D3(BJ)": -15.1, "ωB97M-V in C-PCM": -15.4}}], "net_reaction": {"about": "That bond's reaction with the neutral reagent, between separate molecules in the continuum with no explicit water, each at 1 mol/L but for water, which is pure. Against eight measured equilibria, ωB97M-V's net reactions are 28 kJ/mol (109%) too favourable for the four in which HF replaces a borate's OH, and 6 (47%) off on average for the rest. Against the NBS tables (Wagman et al., J. Phys. Chem. Ref. Data 11, Suppl. 2, 1982), ωB97M-V in SMD hydrates a lone HF 14 kJ/mol (43%) too weakly, and a water 4 kJ/mol (16%) too strongly, which by itself makes the side with HF too high.", "smiles": "F + [SiH3][GeH2][SiH3] >> [F][GeH2][SiH3] + [SiH4]", "free_energy_at_25_C_kJ_per_mol": {"ωB97M-V": -35.2, "PBE0-D3(BJ)": -17.0, "r²SCAN-D4": -30.0, "LC-ωPBE-D3(BJ)": -25.3, "CCSD(T)": -23.0, "ωB97M-V in C-PCM": -32.1}, "energy_without_thermal_terms_by_ωB97M-V_kJ_per_mol": -26.7}, "other_saddles_or_held_points": {"about": "These are the structures' own B3LYP-D4 energies, with no thermal terms, above the reactants' complex. None is on the paths above.", "list": [{"between": ["the products' complex", "an intermediate with the bond broken and a new group on the centre"], "is_a_saddle": true, "energy_kJ_per_mol": 164.3, "changing_bonds_ang": ["Si–H 2.10", "O–H 1.25", "O–H 1.17", "O–H 1.07"]}, {"between": ["the reactants' complex", "an intermediate with the bond broken and a new group on the centre"], "is_a_saddle": false, "energy_kJ_per_mol": 175.6, "changing_bonds_ang": ["Ge–Si 4.31"]}]}, "starts_in_the_search": 8878, "series": ["Ge–SiH₃, with H or SiH₃ on the centre, in which what changes is the number of SiH₃ groups on the centre", "Ge(SiH₃)–SiH₃, with H or OH on the centre, in which what changes is the number of OH groups on the centre", "Ge(SiH₃)–SiH₃, with H or F on the centre, in which what changes is the number of F groups on the centre", "MH₂ with two M′H₃ groups, one of which leaves, in which what changes is the elements M and M′", "GeH₂(SiH₃)–SiH₃ with each etchant"], "structures_ang": {"the separate cluster": ["Si -1.481 -1.152 -0.720", "Ge -0.502 0.791 0.270", "Si 1.864 0.550 0.514", "H -1.223 -2.344 0.131", "H -2.951 -0.991 -0.875", "H -0.888 -1.396 -2.061", "H -0.806 2.025 -0.609", "H -1.141 1.042 1.655", "H 2.465 1.764 1.126", "H 2.170 -0.618 1.382", "H 2.494 0.328 -0.813"], "the reactants' complex": ["Si 1.049 2.515 -1.399", "Ge -0.441 0.676 -1.733", "Si 0.712 -1.219 -2.624", "F -2.090 0.822 2.519", "O -2.542 -1.603 1.324", "O -0.003 -2.524 0.852", "O 0.137 1.601 2.076", "O 1.655 -0.428 1.314", "H 1.573 2.974 -2.713", "H 0.362 3.658 -0.744", "H 2.203 2.105 -0.558", "H -1.138 0.303 -0.412", "H -1.544 1.102 -2.731", "H -0.177 -2.408 -2.700", "H 1.198 -0.909 -3.995", "H 1.887 -1.556 -1.780", "H 1.070 -1.208 1.124", "H -0.930 -2.220 1.023", "H -2.972 -1.426 0.473", "H -2.420 -0.718 1.729", "H 0.143 -3.252 1.476", "H 0.547 1.962 2.878", "H -1.128 1.155 2.340", "H 0.727 0.844 1.778", "H 2.120 -0.246 0.483"], "saddle 1": ["Si 0.248 -2.009 -0.107", "Ge -1.663 -0.808 0.685", "Si 0.405 0.432 2.790", "F -3.008 -1.682 -0.295", "O 3.205 1.843 -0.165", "O 0.566 1.852 0.061", "O -0.238 0.891 -2.254", "O -2.539 -0.537 -2.751", "H 1.413 -1.119 -0.310", "H -0.104 -2.667 -1.392", "H 0.589 -3.052 0.892", "H -2.160 -1.110 2.107", "H -1.961 0.618 0.218", "H -0.590 0.887 3.825", "H 1.681 1.083 3.265", "H 0.639 -1.006 3.174", "H -2.386 -1.210 -3.432", "H 3.543 0.963 0.066", "H 3.630 2.443 0.469", "H -2.806 -1.039 -1.952", "H 0.343 1.178 1.004", "H 0.206 1.434 -0.787", "H 0.476 0.393 -2.679", "H -1.058 0.355 -2.405", "H 1.568 1.867 -0.029"], "the products' complex": ["Si 1.506 -0.017 0.561", "Ge -0.858 -0.026 0.905", "Si 0.265 -4.066 0.643", "F -1.333 -1.485 -0.209", "O -0.088 2.215 -2.179", "O -0.273 1.945 2.244", "O -0.182 3.666 0.164", "O -0.612 -0.473 -2.631", "H 1.879 -1.008 -0.477", "H 2.176 -0.370 1.838", "H 1.952 1.331 0.135", "H -1.403 -0.582 2.226", "H -1.768 0.991 0.210", "H 0.611 -3.740 -0.760", "H -1.182 -4.363 0.765", "H 1.035 -5.268 1.058", "H -0.898 -0.950 -1.821", "H -0.288 1.254 -2.296", "H -0.602 2.661 -2.868", "H 0.205 -0.918 -2.904", "H 0.633 -2.943 1.538", "H -0.243 2.656 1.549", "H -0.151 3.114 -0.657", "H 0.629 4.196 0.141", "H -1.011 2.182 2.827"]}, "run_times": ["search by a learned potential (OrbMol-v2) plus a model of solvation (25 atoms): 707 s on 32 vCPUs (AMD EPYC).", "convergence of saddles, with the descents to their ends, by B3LYP-D4 in C-PCM water, in PySCF, 3 runs (25 atoms): 624 to 727 s each on 8 vCPUs (Intel Xeon).", "relaxation of the lowest candidates by B3LYP-D4 in C-PCM water, in PySCF, 2 runs (25 atoms): 375 to 434 s each on 8 vCPUs (Intel Xeon).", "vibrations by B3LYP-D4 in C-PCM water, in PySCF, 3 runs (25 atoms): 827 to 924 s each on 16 vCPUs (AMD EPYC, Intel Xeon).", "def2-TZVPD single points in PySCF, in four functionals in SMD water, and in ωB97M-V also in C-PCM and a vacuum, 10 runs (2 to 25 atoms): 11 to 905 s each on 4 vCPUs (AMD EPYC, Intel Xeon).", "search by a learned potential (OrbMol-v2) plus a model of solvation, 2 runs (11 to 14 atoms): 19 to 386 s each on 16 vCPUs (AMD EPYC).", "relaxation of the lowest candidates by B3LYP-D4 in C-PCM water, in PySCF, 5 runs (2 to 14 atoms): 12 to 144 s each on 4 vCPUs (AMD EPYC).", "vibrations by B3LYP-D4 in C-PCM water, in PySCF, 5 runs (2 to 14 atoms): 7 to 233 s each on 4 vCPUs (AMD EPYC, Intel Xeon).", "search by a learned potential (OrbMol-v2) plus a model of solvation, 3 runs (2 to 8 atoms): 11 to 25 s each on 4 vCPUs (AMD EPYC)."]}